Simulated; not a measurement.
{"formula": "MgO", "space_group": "Fm-3m", "property": "orbital make-up of the electronic states", "method": {"name": "r²SCAN, with Löwdin's projections of the states", "program": "our DFT code", "known_error": "In our tests on 61 crystals, our DFT code and VASP agreed within 0.05 eV on a centre and 1 point on a share nine times in ten, but another choice of orbitals often changes a share by 10 to 60% of itself, and typically moves a centre by 0.1 eV, or by 0.3 for an early metal's d and 0.7 for a metal's p."}, "notes": ["Our DFT code projects the states on free atoms' orbitals, made orthogonal by Löwdin's method, and our own script averages over energy, so counts and shares are approximate.", "A shell's centre is the mean energy of the middle 80% of its filled states, over all its element's atoms, and its marks are the means around their 10% and 90% points. Its count includes its share of the bonds, so a formally empty shell has one too.", "What a shell has below the lowest energy that is counted, as in the 2s bands of N, O and F, is left out, so its count can be short.", "Energies are from the valence-band top, and states are counted down to −12 eV. A shell may have gaps between its marks, so its centre is a mean and needn't be a level. Weight in a distant band can pull a mark far out, and the centre too.", "The shares of the highest filled and the lowest empty state are means over any states that are degenerate with them. Those within 0.3 eV can differ, since a flatter band nearby can outweigh that state.", "The remaining notes are on the crystal's structure and ground state.", "The gap in r²SCAN is typically 20 to 30% too narrow, by our tests."], "caution": "Some of these results are doubtful; see the notes after them.", "values": {"filled_shells": {"O 2p": {"electrons_per_atom": 5.5, "centre_eV": -1.83, "lower_mark_eV": -3.8, "upper_mark_eV": -0.6}}, "shares_within_0.3_eV_of_the_valence_band_top_percent": {"O 2p": 99, "the rest": 1}, "shares_within_0.3_eV_of_the_conduction_band_bottom_percent": {"O 2p": 3, "the rest": 97}, "shares_of_the_highest_filled_state_percent": {"O 2p": 99, "the rest": 1}, "shares_of_the_lowest_empty_state_percent": {"the rest": 100}}, "structure": {"cell": {"a": 4.204}, "sites": [["Mg", "4a", 0, 0, 0], ["O", "4b", 0.5, 0.5, 0.5]], "relaxed_in": "r²SCAN", "starting_structure": "a measured one from the Crystallography Open Database"}, "ground_state": {"method": "r²SCAN", "program": "our DFT code", "energy_above_hull_meV_per_atom": 0, "magnetic_order": "none"}, "notes_on_the_results": {"notes": ["The rest of the states lies in shells that aren't named, such as most elements' outer s, or in no orbital, as between the atoms. At the conduction-band bottom it is so large that the named shells are a poor description. Most metals' empty p shells aren't projected on, so their neighbours' counts and shares take in part of that weight.", "The remaining notes are on the crystal's structure and ground state.", "Learned potentials relaxed some other structures of this formula and put them higher, and DFT didn't calculate them, so one may still be lower."]}, "run_times": {"this_property": ["Our DFT code, r²SCAN single point with density of states (2 atoms, 10×10×10 k-mesh, 23×23×23 k-mesh for the density of states): 8 s on 4 vCPUs (Intel Xeon)."]}}